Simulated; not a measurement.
{"material": "monolayer PtSe₂ on W(111)", "family": "contacts to monolayer semiconductors", "design": {"channel": "PtSe2", "contact": "W", "face": "(111)"}, "system": "monolayer PtSe₂ on W(111)", "channel": "PtSe₂", "contact": "W", "contact_structure": "bcc", "contact_face": "(111)", "method": "One unstrained sheet on a slab of the contact, relaxed in r²SCAN+rVV10 by our DFT code, with 0.1 eV of Gaussian smearing, from a structure that the learned potential PET-MAD had chosen and relaxed. The free sheet's HSE06 band edges, with spin–orbit shifts from r²SCAN in VASP, are placed by the electrostatic potential at the sheet's innermost atoms. The values are the cells' weighted mean.", "check_against_measurements": {"summary": "Against published spectra of 18 monolayers on clean conductors (such as those of Bruix et al.), hole barriers were 0.20 eV off (root mean square, and 0.64 at worst), and the change from one channel to another 0.13 eV off, while three monolayer transistors' electron barriers (Xing et al. and Liu et al.) were 0.16 to 0.63 eV under the calculated ones. The change from one contact to another is much less sure: in those spectra it was 0.23 eV off, no better than predicting no change (0.20), and in devices, mostly of thicker flakes that were calculated as one sheet, it was 0.34 eV off against 0.42, a gain that rests on one laboratory's series, with only 5 of 14 large calculated changes measured at half their size or more. One more measured contact gave no result, as its relaxation didn't settle. A later comparison, with one spectrum each of MoSSe, WSSe, PtTe₂, phosphorene, arsenene and PbI₂ (such as that of Sakano et al.), was worse: their hole barriers were 0.38 eV off (0.73 for phosphorene), and a change of channel 0.41 eV, against 0.73 for predicting none. Beyond those, only the dichalcogenides of Mo and W, PtSe₂, InSe and GaSe were compared. The other properties, the metallic compounds and most of the other contacts weren't.", "properties": {"electron barrier": {"bar": "missed, with an error of 0.23 eV in a change of contact in spectra, against 0.20 for predicting no change, though it met the bar in devices and, over all the spectra, for a change of channel", "least_change_taken_as_resolved": "0.45 eV"}, "hole barrier": {"bar": "missed, with an error of 0.23 eV in a change of contact in spectra, against 0.20 for predicting no change, though it met the bar in devices and, over all the spectra, for a change of channel", "least_change_taken_as_resolved": "0.45 eV"}}, "failed": {"a barrier's change between two contacts, against spectra": "an error in a change of 0.23 eV, against a bar of 0.40 and 0.20 for predicting no change, though it beat that against devices"}}, "limits": "This is an ideal, clean and static contact to an undoped sheet, unlike a metal that is evaporated straight onto one. The free sheet's edges are moved rigidly, which leaves out the contact's screening of the gap and the mixing of their states. Barriers read from transistors can be far lower. Only pure Fe, Co and Ni have spin, and no charge density wave is looked for, though a contact's free top layer can relax into one. The sheet can shift one thin slab's work function by up to about 0.3 eV.", "caution": "Some of these results are doubtful; see the notes after them.", "definitions": "The electron barrier is the sheet's conduction edge less the Fermi level, and the hole barrier the Fermi level less its valence edge. The spacing is between the two facing planes of atoms. The work of separation parts the two without letting either relax.", "free_sheet": {"structure": "1T", "lattice_A": [3.684, 3.684], "ionisation_energy_eV": 5.874, "electron_affinity_eV": 4.133}, "values": {"electron_barrier_eV": 1.568, "hole_barrier_eV": 0.173, "work_function_of_slab_underside_eV": 4.221, "vacuum_level_change_on_adding_sheet_eV": 0.917, "rigid_work_of_separation_J_per_m2": 3.753, "spacing_between_outer_planes_A": 1.71}, "cells": [{"contact_thickness": "9 planes", "contact_strains": [-0.0095, -0.0095], "area_A2": 152.83, "weight": 0.5, "values": {"electron_barrier_eV": 1.579, "hole_barrier_eV": 0.162, "work_function_of_slab_underside_eV": 4.172, "vacuum_level_change_on_adding_sheet_eV": 0.944, "rigid_work_of_separation_J_per_m2": 3.794, "spacing_between_outer_planes_A": 1.706}, "largest_force_eV_per_A": 0.094, "structure_from_learned_potential": {"cell_A": [[-3.684, 12.763, 0.0], [-9.211, -9.572, 0.0], [0.0, 0.0, 27.221]], "symbols": ["Pt", "Se", "Se", "Pt", "Se", "Se", "Pt", "Se", "Se", "Pt", "Se", "Se", "Pt", "Se", "Se", "Pt", "Se", "Se", "Pt", "Se", "Se", "Pt", "Se", "Se", "Pt", "Se", "Se", "Pt", "Se", "Se", "Pt", "Se", "Se", "Pt", "Se", "Se", "Pt", "Se", "Se", "W", "W", "W", "W", "W", "W", "W", "W", "W", "W", "W", "W", "W", "W", "W", "W", "W", "W", "W", "W", "W", "W", "W", "W", "W", "W", "W", "W", "W", "W", "W", "W", "W", "W", "W", "W", "W", "W", "W", "W", "W", "W", "W", "W", "W", "W", "W", "W", "W", "W", "W", "W", "W", "W", "W", "W", "W", "W", "W", "W", "W", "W", "W", "W", "W", "W", "W", "W", "W", "W", "W", "W", "W", "W", "W", "W", "W", "W", "W", "W", "W"], "positions_A": [[-12.563, -6.712, 17.59], [-12.715, -4.449, 18.79], [-10.68, -5.686, 16.408], [-14.37, -3.031, 17.528], [-14.055, -0.188, 20.221], [-12.403, -2.257, 16.195], [-15.689, -0.787, 18.529], [-16.268, 1.58, 18.782], [-14.244, 1.3, 15.354], [-10.657, -3.51, 17.57], [-10.546, -1.317, 18.718], [-9.124, -2.461, 15.728], [-12.91, -0.832, 18.162], [-12.664, 1.556, 18.903], [-10.504, 0.999, 15.676], [-14.401, 2.697, 17.579], [-14.431, 5.046, 19.118], [-12.603, 3.914, 16.389], [-8.868, -0.354, 17.123], [-8.721, 1.804, 18.462], [-6.974, 0.575, 15.673], [-10.712, 2.809, 17.441], [-10.675, 4.789, 18.879], [-8.453, 4.106, 15.603], [-12.552, 6.001, 17.698], [-12.416, 8.236, 18.862], [-10.844, 6.983, 16.171], [-5.101, -0.455, 17.352], [-5.278, 1.72, 18.66], [-3.226, 0.723, 16.307], [-6.869, 2.864, 17.111], [-6.879, 5.089, 18.422], [-4.846, 3.371, 15.572], [-8.885, 5.972, 17.283], [-8.735, 8.001, 18.594], [-6.491, 7.308, 15.46], [-10.622, 9.147, 17.289], [-10.726, 11.291, 18.498], [-8.973, 10.157, 15.613], [-2.455, 8.52, 14.075], [-5.576, 5.342, 14.053], [-1.212, 4.25, 13.97], [-8.649, 2.069, 14.066], [-4.319, 1.127, 14.047], [-0.008, -0.036, 13.996], [-7.259, -2.098, 14.042], [-6.816, 9.533, 14.06], [-9.823, 6.37, 14.009], [-11.042, 1.423, 13.151], [-4.897, 7.805, 13.227], [-9.832, -2.808, 13.217], [-7.961, 4.585, 13.157], [-3.663, 3.55, 13.176], [-8.581, -7.079, 13.175], [-6.762, 0.361, 13.157], [-2.482, -0.703, 13.222], [-5.548, -3.924, 13.172], [-10.439, 3.9, 12.317], [-4.298, 10.282, 12.317], [-9.211, -0.354, 12.317], [-7.369, 7.091, 12.317], [-3.07, 6.027, 12.317], [-7.983, -4.609, 12.317], [-6.141, 2.836, 12.317], [-1.842, 1.773, 12.317], [-4.913, -1.418, 12.317], [-6.141, -6.382, 11.381], [-9.211, -9.572, 11.381], [-8.597, 2.127, 11.381], [-3.07, -3.191, 11.381], [-2.456, 8.509, 11.381], [-7.369, -2.127, 11.381], [-5.527, 5.318, 11.381], [-1.228, 4.254, 11.381], [-4.298, 1.064, 11.381], [-5.527, -3.9, 10.445], [-8.597, -7.091, 10.445], [-7.983, 4.609, 10.445], [-2.456, -0.709, 10.445], [-11.053, 1.418, 10.445], [-6.755, 0.354, 10.445], [-4.913, 7.8, 10.445], [-9.825, -2.836, 10.445], [-3.684, 3.545, 10.445], [-4.913, -1.418, 9.522], [-7.983, -4.609, 9.522], [-7.369, 7.091, 9.522], [-1.842, 1.773, 9.522], [-10.439, 3.9, 9.522], [-6.141, 2.836, 9.522], [-4.298, 10.282, 9.522], [-9.211, -0.354, 9.522], [-3.07, 6.027, 9.522], [-4.298, 1.064, 8.555], [-7.369, -2.127, 8.555], [-3.07, -3.191, 8.555], [-1.228, 4.254, 8.555], [-6.141, -6.382, 8.555], [-5.527, 5.318, 8.555], [-9.211, -9.572, 8.555], [-8.597, 2.127, 8.555], [-2.456, 8.509, 8.555], [-3.684, 3.545, 7.74], [-6.755, 0.354, 7.74], [-2.456, -0.709, 7.74], [-9.825, -2.836, 7.74], [-5.527, -3.9, 7.74], [-4.913, 7.8, 7.74], [-8.597, -7.091, 7.74], [-7.983, 4.609, 7.74], [-11.053, 1.418, 7.74], [-3.07, 6.027, 7.0], [-6.141, 2.836, 7.0], [-1.842, 1.773, 7.0], [-9.211, -0.354, 7.0], [-4.913, -1.418, 7.0], [-4.298, 10.282, 7.0], [-7.983, -4.609, 7.0], [-7.369, 7.091, 7.0], [-10.439, 3.9, 7.0]]}, "structure_after_dft": {"cell_A": [[-3.684, 12.763, 0.0], [-9.211, -9.572, 0.0], [0.0, 0.0, 27.221]], "symbols": ["Pt", "Se", "Se", "Pt", "Se", "Se", "Pt", "Se", "Se", "Pt", "Se", "Se", "Pt", "Se", "Se", "Pt", "Se", "Se", "Pt", "Se", "Se", "Pt", "Se", "Se", "Pt", "Se", "Se", "Pt", "Se", "Se", "Pt", "Se", "Se", "Pt", "Se", "Se", "Pt", "Se", "Se", "W", "W", "W", "W", "W", "W", "W", "W", "W", "W", "W", "W", "W", "W", "W", "W", "W", "W", "W", "W", "W", "W", "W", "W", "W", "W", "W", "W", "W", "W", "W", "W", "W", "W", "W", "W", "W", "W", "W", "W", "W", "W", "W", "W", "W", "W", "W", "W", "W", "W", "W", "W", "W", "W", "W", "W", "W", "W", "W", "W", "W", "W", "W", "W", "W", "W", "W", "W", "W", "W", "W", "W", "W", "W", "W", "W", "W", "W", "W", "W", "W"], "positions_A": [[-12.978, -6.711, 17.658], [-13.072, -4.379, 18.691], [-11.17, -5.73, 16.391], [-14.842, -2.94, 17.678], [-14.506, -0.221, 20.035], [-13.166, -2.396, 15.733], [-16.155, -0.676, 18.357], [-16.676, 1.716, 18.882], [-14.438, 1.376, 15.48], [-11.108, -3.52, 17.414], [-11.087, -1.299, 18.464], [-9.517, -2.475, 15.705], [-13.383, -0.719, 17.901], [-12.984, 1.514, 18.868], [-10.914, 0.957, 15.696], [-14.741, 2.786, 17.693], [-14.742, 5.05, 19.157], [-12.982, 3.958, 16.449], [-9.245, -0.326, 17.073], [-9.091, 1.794, 18.42], [-7.228, 0.293, 15.637], [-11.012, 2.891, 17.346], [-10.784, 5.06, 18.484], [-8.714, 3.956, 15.688], [-12.908, 6.1, 17.572], [-12.718, 8.342, 18.615], [-11.843, 7.103, 15.493], [-5.524, -0.341, 17.495], [-5.67, 1.859, 18.873], [-3.6, 0.711, 16.455], [-7.22, 3.086, 17.499], [-7.296, 5.304, 18.647], [-5.19, 3.286, 15.531], [-9.112, 6.079, 16.875], [-9.18, 8.044, 18.26], [-7.265, 7.06, 15.173], [-10.967, 9.231, 17.061], [-11.14, 11.3, 18.456], [-9.118, 10.121, 15.584], [-2.459, 8.534, 14.063], [-5.474, 5.38, 14.067], [-1.165, 4.246, 14.034], [-8.623, 2.053, 14.024], [-4.336, 1.14, 14.066], [-0.042, -0.052, 14.057], [-7.359, -2.08, 14.055], [-6.819, 9.538, 14.064], [-9.805, 6.359, 14.146], [-11.046, 1.424, 13.197], [-4.883, 7.837, 13.248], [-9.848, -2.812, 13.22], [-7.967, 4.567, 13.272], [-3.661, 3.554, 13.247], [-8.59, -7.117, 13.248], [-6.746, 0.35, 13.176], [-2.485, -0.69, 13.256], [-5.58, -3.916, 13.252], [-10.439, 3.9, 12.348], [-4.298, 10.282, 12.348], [-9.211, -0.354, 12.348], [-7.369, 7.091, 12.348], [-3.07, 6.027, 12.348], [-7.983, -4.609, 12.348], [-6.141, 2.836, 12.348], [-1.842, 1.773, 12.348], [-4.913, -1.418, 12.348], [-6.141, -6.382, 11.425], [-9.211, -9.572, 11.425], [-8.597, 2.127, 11.425], [-3.07, -3.191, 11.425], [-2.456, 8.509, 11.425], [-7.369, -2.127, 11.425], [-5.527, 5.318, 11.425], [-1.228, 4.254, 11.425], [-4.298, 1.064, 11.425], [-5.527, -3.9, 10.458], [-8.597, -7.091, 10.458], [-7.983, 4.609, 10.458], [-2.456, -0.709, 10.458], [-11.053, 1.418, 10.458], [-6.755, 0.354, 10.458], [-4.913, 7.8, 10.458], [-9.825, -2.836, 10.458], [-3.684, 3.545, 10.458], [-4.913, -1.418, 9.576], [-7.983, -4.609, 9.576], [-7.369, 7.091, 9.576], [-1.842, 1.773, 9.576], [-10.439, 3.9, 9.576], [-6.141, 2.836, 9.576], [-4.298, 10.282, 9.576], [-9.211, -0.354, 9.576], [-3.07, 6.027, 9.576], [-4.298, 1.064, 8.53], [-7.369, -2.127, 8.53], [-3.07, -3.191, 8.53], [-1.228, 4.254, 8.53], [-6.141, -6.382, 8.53], [-5.527, 5.318, 8.53], [-9.211, -9.572, 8.53], [-8.597, 2.127, 8.53], [-2.456, 8.509, 8.53], [-3.684, 3.545, 7.801], [-6.755, 0.354, 7.801], [-2.456, -0.709, 7.801], [-9.825, -2.836, 7.801], [-5.527, -3.9, 7.801], [-4.913, 7.8, 7.801], [-8.597, -7.091, 7.801], [-7.983, 4.609, 7.801], [-11.053, 1.418, 7.801], [-3.07, 6.027, 7.069], [-6.141, 2.836, 7.069], [-1.842, 1.773, 7.069], [-9.211, -0.354, 7.069], [-4.913, -1.418, 7.069], [-4.298, 10.282, 7.069], [-7.983, -4.609, 7.069], [-7.369, 7.091, 7.069], [-10.439, 3.9, 7.069]]}}, {"contact_thickness": "10 planes", "contact_strains": [-0.0095, -0.0095], "area_A2": 152.83, "weight": 0.5, "values": {"electron_barrier_eV": 1.558, "hole_barrier_eV": 0.184, "work_function_of_slab_underside_eV": 4.27, "vacuum_level_change_on_adding_sheet_eV": 0.89, "rigid_work_of_separation_J_per_m2": 3.712, "spacing_between_outer_planes_A": 1.714}, "largest_force_eV_per_A": 0.016, "structure_from_learned_potential": {"cell_A": [[-3.684, 12.763, 0.0], [-9.211, -9.572, 0.0], [0.0, 0.0, 28.122]], "symbols": ["Pt", "Se", "Se", "Pt", "Se", "Se", "Pt", "Se", "Se", "Pt", "Se", "Se", "Pt", "Se", "Se", "Pt", "Se", "Se", "Pt", "Se", "Se", "Pt", "Se", "Se", "Pt", "Se", "Se", "Pt", "Se", "Se", "Pt", "Se", "Se", "Pt", "Se", "Se", "Pt", "Se", "Se", "W", "W", "W", "W", "W", "W", "W", "W", "W", "W", "W", "W", "W", "W", "W", "W", "W", "W", "W", "W", "W", "W", "W", "W", "W", "W", "W", "W", "W", "W", "W", "W", "W", "W", "W", "W", "W", "W", "W", "W", "W", "W", "W", "W", "W", "W", "W", "W", "W", "W", "W", "W", "W", "W", "W", "W", "W", "W", "W", "W", "W", "W", "W", "W", "W", "W", "W", "W", "W", "W", "W", "W", "W", "W", "W", "W", "W", "W", "W", "W", "W", "W", "W", "W", "W", "W", "W", "W", "W", "W"], "positions_A": [[-12.578, -6.714, 18.501], [-12.735, -4.449, 19.698], [-10.696, -5.689, 17.32], [-14.386, -3.033, 18.43], [-14.068, -0.195, 21.122], [-12.416, -2.269, 17.097], [-15.701, -0.786, 19.428], [-16.275, 1.58, 19.692], [-14.245, 1.299, 16.268], [-10.67, -3.514, 18.482], [-10.559, -1.321, 19.627], [-9.127, -2.468, 16.644], [-12.921, -0.836, 19.064], [-12.67, 1.55, 19.808], [-10.507, 0.994, 16.587], [-14.408, 2.697, 18.488], [-14.44, 5.043, 20.027], [-12.612, 3.916, 17.298], [-8.875, -0.358, 18.037], [-8.734, 1.802, 19.374], [-6.981, 0.571, 16.587], [-10.722, 2.808, 18.35], [-10.682, 4.794, 19.781], [-8.468, 4.101, 16.513], [-12.563, 6.001, 18.605], [-12.424, 8.236, 19.768], [-10.865, 6.987, 17.067], [-5.11, -0.454, 18.267], [-5.291, 1.721, 19.574], [-3.234, 0.72, 17.22], [-6.884, 2.863, 18.024], [-6.9, 5.095, 19.325], [-4.858, 3.366, 16.479], [-8.902, 5.978, 18.175], [-8.749, 8.005, 19.489], [-6.506, 7.306, 16.36], [-10.635, 9.15, 18.188], [-10.734, 11.288, 19.411], [-8.978, 10.16, 16.52], [-2.455, 8.52, 14.984], [-5.57, 5.341, 14.959], [-1.21, 4.251, 14.882], [-8.65, 2.067, 14.977], [-4.321, 1.127, 14.957], [-0.01, -0.038, 14.906], [-7.265, -2.096, 14.952], [-6.816, 9.535, 14.968], [-9.819, 6.368, 14.919], [-11.043, 1.424, 14.063], [-4.896, 7.806, 14.137], [-9.832, -2.809, 14.128], [-7.96, 4.584, 14.07], [-3.66, 3.55, 14.087], [-8.581, -7.079, 14.088], [-6.762, 0.36, 14.07], [-2.483, -0.703, 14.132], [-5.549, -3.924, 14.084], [-10.439, 3.9, 13.23], [-4.298, 10.282, 13.23], [-9.211, -0.354, 13.23], [-7.369, 7.091, 13.23], [-3.07, 6.027, 13.23], [-7.983, -4.609, 13.23], [-6.141, 2.836, 13.23], [-1.842, 1.773, 13.23], [-4.913, -1.418, 13.23], [-6.141, -6.382, 12.307], [-9.211, -9.572, 12.307], [-8.597, 2.127, 12.307], [-3.07, -3.191, 12.307], [-2.456, 8.509, 12.307], [-7.369, -2.127, 12.307], [-5.527, 5.318, 12.307], [-1.228, 4.254, 12.307], [-4.298, 1.064, 12.307], [-5.527, -3.9, 11.362], [-8.597, -7.091, 11.362], [-7.983, 4.609, 11.362], [-2.456, -0.709, 11.362], [-11.053, 1.418, 11.362], [-6.755, 0.354, 11.362], [-4.913, 7.8, 11.362], [-9.825, -2.836, 11.362], [-3.684, 3.545, 11.362], [-4.913, -1.418, 10.446], [-7.983, -4.609, 10.446], [-7.369, 7.091, 10.446], [-1.842, 1.773, 10.446], [-10.439, 3.9, 10.446], [-6.141, 2.836, 10.446], [-4.298, 10.282, 10.446], [-9.211, -0.354, 10.446], [-3.07, 6.027, 10.446], [-4.298, 1.064, 9.516], [-7.369, -2.127, 9.516], [-3.07, -3.191, 9.516], [-1.228, 4.254, 9.516], [-6.141, -6.382, 9.516], [-5.527, 5.318, 9.516], [-9.211, -9.572, 9.516], [-8.597, 2.127, 9.516], [-2.456, 8.509, 9.516], [-3.684, 3.545, 8.542], [-6.755, 0.354, 8.542], [-2.456, -0.709, 8.542], [-9.825, -2.836, 8.542], [-5.527, -3.9, 8.542], [-4.913, 7.8, 8.542], [-8.597, -7.091, 8.542], [-7.983, 4.609, 8.542], [-11.053, 1.418, 8.542], [-3.07, 6.027, 7.735], [-6.141, 2.836, 7.735], [-1.842, 1.773, 7.735], [-9.211, -0.354, 7.735], [-4.913, -1.418, 7.735], [-4.298, 10.282, 7.735], [-7.983, -4.609, 7.735], [-7.369, 7.091, 7.735], [-10.439, 3.9, 7.735], [-2.456, 8.509, 7.0], [-5.527, 5.318, 7.0], [-10.439, -5.318, 7.0], [-8.597, 2.127, 7.0], [-4.298, 1.064, 7.0], [0.0, 0.0, 7.0], [-7.369, -2.127, 7.0], [-3.07, -3.191, 7.0], [-6.141, -6.382, 7.0]]}, "structure_after_dft": {"cell_A": [[-3.684, 12.763, 0.0], [-9.211, -9.572, 0.0], [0.0, 0.0, 28.122]], "symbols": ["Pt", "Se", "Se", "Pt", "Se", "Se", "Pt", "Se", "Se", "Pt", "Se", "Se", "Pt", "Se", "Se", "Pt", "Se", "Se", "Pt", "Se", "Se", "Pt", "Se", "Se", "Pt", "Se", "Se", "Pt", "Se", "Se", "Pt", "Se", "Se", "Pt", "Se", "Se", "Pt", "Se", "Se", "W", "W", "W", "W", "W", "W", "W", "W", "W", "W", "W", "W", "W", "W", "W", "W", "W", "W", "W", "W", "W", "W", "W", "W", "W", "W", "W", "W", "W", "W", "W", "W", "W", "W", "W", "W", "W", "W", "W", "W", "W", "W", "W", "W", "W", "W", "W", "W", "W", "W", "W", "W", "W", "W", "W", "W", "W", "W", "W", "W", "W", "W", "W", "W", "W", "W", "W", "W", "W", "W", "W", "W", "W", "W", "W", "W", "W", "W", "W", "W", "W", "W", "W", "W", "W", "W", "W", "W", "W", "W"], "positions_A": [[-12.959, -6.75, 18.557], [-12.957, -4.492, 19.714], [-11.161, -5.775, 17.271], [-14.878, -3.132, 19.233], [-14.348, -0.345, 20.986], [-13.092, -2.365, 16.688], [-16.17, -0.77, 19.492], [-16.636, 1.68, 19.791], [-14.407, 1.348, 16.343], [-11.121, -3.544, 18.255], [-11.088, -1.367, 19.386], [-9.52, -2.427, 16.587], [-13.43, -0.996, 18.843], [-12.967, 1.431, 19.675], [-10.857, 0.974, 16.591], [-14.732, 2.733, 18.57], [-14.746, 5.007, 20.053], [-12.979, 3.94, 17.352], [-9.237, -0.341, 18.005], [-9.109, 1.796, 19.333], [-7.195, 0.44, 16.628], [-11.036, 2.874, 18.286], [-10.806, 5.051, 19.424], [-8.984, 4.036, 16.462], [-12.902, 6.077, 18.485], [-12.786, 8.327, 19.508], [-11.813, 7.117, 16.401], [-5.485, -0.424, 18.379], [-5.735, 1.829, 19.628], [-3.581, 0.679, 17.328], [-7.294, 2.837, 17.959], [-7.376, 4.872, 19.482], [-5.224, 3.343, 16.51], [-9.04, 6.044, 17.866], [-9.158, 7.982, 19.269], [-7.283, 7.063, 16.018], [-10.957, 9.165, 18.023], [-11.123, 11.244, 19.356], [-9.146, 10.124, 16.541], [-2.457, 8.528, 14.953], [-5.462, 5.384, 14.967], [-1.169, 4.247, 14.924], [-8.619, 2.072, 14.933], [-4.341, 1.145, 14.956], [-0.045, -0.053, 14.948], [-7.36, -2.142, 14.949], [-6.839, 9.541, 14.955], [-9.803, 6.356, 15.025], [-11.047, 1.43, 14.087], [-4.878, 7.837, 14.144], [-9.854, -2.817, 14.101], [-7.953, 4.574, 14.134], [-3.667, 3.559, 14.127], [-8.588, -7.122, 14.132], [-6.759, 0.337, 14.106], [-2.496, -0.687, 14.145], [-5.58, -3.914, 14.13], [-10.439, 3.9, 13.278], [-4.298, 10.282, 13.278], [-9.211, -0.354, 13.278], [-7.369, 7.091, 13.278], [-3.07, 6.027, 13.278], [-7.983, -4.609, 13.278], [-6.141, 2.836, 13.278], [-1.842, 1.773, 13.278], [-4.913, -1.418, 13.278], [-6.141, -6.382, 12.32], [-9.211, -9.572, 12.32], [-8.597, 2.127, 12.32], [-3.07, -3.191, 12.32], [-2.456, 8.509, 12.32], [-7.369, -2.127, 12.32], [-5.527, 5.318, 12.32], [-1.228, 4.254, 12.32], [-4.298, 1.064, 12.32], [-5.527, -3.9, 11.406], [-8.597, -7.091, 11.406], [-7.983, 4.609, 11.406], [-2.456, -0.709, 11.406], [-11.053, 1.418, 11.406], [-6.755, 0.354, 11.406], [-4.913, 7.8, 11.406], [-9.825, -2.836, 11.406], [-3.684, 3.545, 11.406], [-4.913, -1.418, 10.444], [-7.983, -4.609, 10.444], [-7.369, 7.091, 10.444], [-1.842, 1.773, 10.444], [-10.439, 3.9, 10.444], [-6.141, 2.836, 10.444], [-4.298, 10.282, 10.444], [-9.211, -0.354, 10.444], [-3.07, 6.027, 10.444], [-4.298, 1.064, 9.576], [-7.369, -2.127, 9.576], [-3.07, -3.191, 9.576], [-1.228, 4.254, 9.576], [-6.141, -6.382, 9.576], [-5.527, 5.318, 9.576], [-9.211, -9.572, 9.576], [-8.597, 2.127, 9.576], [-2.456, 8.509, 9.576], [-3.684, 3.545, 8.499], [-6.755, 0.354, 8.499], [-2.456, -0.709, 8.499], [-9.825, -2.836, 8.499], [-5.527, -3.9, 8.499], [-4.913, 7.8, 8.499], [-8.597, -7.091, 8.499], [-7.983, 4.609, 8.499], [-11.053, 1.418, 8.499], [-3.07, 6.027, 7.797], [-6.141, 2.836, 7.797], [-1.842, 1.773, 7.797], [-9.211, -0.354, 7.797], [-4.913, -1.418, 7.797], [-4.298, 10.282, 7.797], [-7.983, -4.609, 7.797], [-7.369, 7.091, 7.797], [-10.439, 3.9, 7.797], [-2.456, 8.509, 7.068], [-5.527, 5.318, 7.068], [-10.439, -5.318, 7.068], [-8.597, 2.127, 7.068], [-4.298, 1.064, 7.068], [0.0, 0.0, 7.068], [-7.369, -2.127, 7.068], [-3.07, -3.191, 7.068], [-6.141, -6.382, 7.068]]}}], "notes_on_the_results": {"notes": ["in the first cell, the atoms of the sheet's lowest plane lie from 1.11 to 2.39 Å over the contact's top plane, and the barriers are means over places that differ by up to 1.14 eV", "in the second cell, the atoms of the sheet's lowest plane lie from 1.06 to 2.40 Å over the contact's top plane, and the barriers are means over places that differ by up to 1.51 eV", "a bond in the sheet has changed by over 10%, so the barriers only say where the free sheet's edges would lie"]}, "run_times": ["starting structure from the learned potential PET-MAD, 2 runs (120 to 129 atoms): 142 to 153 s each on 16 vCPUs (AMD EPYC, Intel Xeon).", "r²SCAN+rVV10 relaxation in our DFT code, 3 runs (120 to 129 atoms): 3,464 to 3,619 s each on 60 vCPUs (AMD EPYC).", "r²SCAN+rVV10 single point in our DFT code, 2 runs (120 to 129 atoms): 236 to 252 s each on 60 vCPUs (AMD EPYC).", "r²SCAN+rVV10 single points on the whole and its two parts in our DFT code, 2 runs (120 to 129 atoms): 351 to 711 s each on 60 vCPUs (AMD EPYC)."]}